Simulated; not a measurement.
{"formula": "NiTeSe", "space_group": "Cm", "property": "optical response and colour of a metal", "method": {"name": "r²SCAN+rVV10", "program": "dft", "known_error": "In our tests on 21 metals, its reflectance near 633 nm missed the measured one by 4 percentage points in the median, but by 19 to 28 in copper, TiN and AuAl₂, and in an earlier test by 38 in VN."}, "notes": ["The spectrum is that of independent particles, without local fields or spin–orbit coupling. The free electrons' damping isn't calculated, but taken as 0.1 eV. The transitions between bands are smeared by 0.1 eV, and their lifetimes, which would smooth peaks and dips, are left out.", "A reflectance is a flat surface's at normal incidence, and the colour is that of its mirror reflection in daylight. They and ε are means over polarisations. The film is free-standing and has that mean ε, and the sunlight is AM1.5G. The sphere is far smaller than the wavelength, and a value for a range is a mean over photon energy.", "Local fields would change ε most for light polarised perpendicular to its layers.", "The lowest plasmon is taken as the first energy at which ε₁ rises through zero with an ε₂ under 2, or under 5 if that zero is sharp. The strongest peak of energy loss can lie far higher."], "caution": "The crystal's structure or ground state is in some doubt; see the notes after the results.", "values": {"unscreened_plasma_energy_of_free_electrons_eV": 3.16, "least_unscreened_plasma_energy_over_polarisations_eV": 2.39, "polarisation_of_plasmon_and_onset": "in the direction in which the crystal conducts best", "lowest_plasmon_eV": 4.86, "interband_onset_eV": null, "width_of_clear_window_above_plasmon_eV": 0.0, "reflectance_percent": {"450 nm": 54, "550 nm": 58, "633 nm": 59, "650 nm": 59}, "permittivity_at_633_nm": {"ε1": -4.9, "ε2": 22}, "interband_ε2": {"0.5 eV": 48, "0.75 eV": 34, "1 eV": 43, "1.25 eV": 37, "1.5 eV": 29, "2 eV": 21, "3 eV": 9.5, "5 eV": 3.7}, "plasmonic_quality_−ε1/ε2_at_633_nm": 0.23, "colour_CIELAB": {"L*": 81, "a*": -1, "b*": 4, "C*": 4}, "sunlight_absorbed_by_an_opaque_piece_percent": 41, "daylight_through_a_10_nm_film_percent": 24, "width_of_hyperbolic_range_eV": 0.0, "absorption_of_a_small_sphere_in_water_um2_per_um3": {"400 to 700 nm": 19, "700 to 1350 nm": 4.4}, "mean_interband_ε2_from_800_to_2500_nm": 37}, "structure": {"cell": {"a": 6.33, "b": 3.679, "c": 10.841, "beta": 92.16}, "sites": [["Ni", "2a", 0, 0, 0], ["Ni", "2a", 0.3068, 0, 0.4584], ["Te", "2a", 0.3268, 0, 0.8737], ["Te", "2a", 0.651, 0, 0.5854], ["Se", "2a", 0.6729, 0, 0.109], ["Se", "2a", 0.9632, 0, 0.35]], "relaxed_in": "r²SCAN+rVV10", "starting_structure": "a calculated one from the Alexandria database"}, "ground_state": {"method": "r²SCAN+rVV10", "program": "dft", "energy_above_hull_meV_per_atom": 32, "magnetic_order": "none"}, "notes_on_the_results": {"notes": ["The free electrons' plasma energy is 3.16 eV (3.6 along a, 3.3 along b and 2.4 along c). The plasmon is given for light polarised in the direction in which the crystal conducts best. That polarisation's ε₁ first rises through zero at 0.64 eV, but with an ε₂ of 44 that is too damped to count as a plasmon. The lowest zero that is sharp, or has little loss, is the plasmon at 4.86 eV.", "Up to 8 eV, the mean ε₂ of the transitions between bands has local peaks of 43 at 1.0 eV and 6.6 at 6.2 eV. For light polarised in the direction in which the crystal conducts best, the ε₂ of the transitions between bands is already over 1 at 0.3 eV, the lowest energy that is looked at, so no onset is given. It is over 1 at the plasmon, so no clear window, in which it would stay under 1, opens there.", "At 633 nm, depending on the polarisation, the reflectance runs from 54 to 63%, a contrast of 9 points.", "Between 0.5 and 5 eV, a small sphere of it in water absorbs with its most prominent peak at 4.56 eV, where its cross-section for each volume is 98 μm² per μm³ and ε is −1.9 + 3.4i for the polarisation that absorbs most. The sphere's plasmon needs ε₁ near −3.5 and a small ε₂.", "From 4.81 eV to 6.29 eV, ε₁ is negative for one polarisation and positive for another, and that is the widest of several such stretches. But to count as hyperbolic it has to be larger in size than ε₂ in both, and no such range is 0.05 eV wide. Within that stretch it comes nearest at 5.88 eV, where ε is −1.6 + 4.1i nearly perpendicular to the ab plane and 4.2 + 5.7i along b.", "The remaining notes are on the crystal's structure and ground state.", "The crystal's relaxation moved far from the starting structure.", "Another structure of this formula, one from the Materials Project in space group P3m1, lies 25 meV per atom below the crystal."]}, "run_times": {"this_property": ["r²SCAN+rVV10 single point with independent-particle optics (6 atoms, 480 k-points, 99 bands, k·p interpolation between the k-points): 2.2 min on 4 vCPUs (AMD EPYC)."]}}